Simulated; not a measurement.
{"formula": "CaGaSb", "space_group": "Pnma", "property": "electric field gradients and quadrupole couplings", "method": {"name": "r²SCAN+rVV10", "program": "dft", "known_error": "In our tests on 74 crystals, 83 quadrupole couplings of various elements lay typically 10% from the measured ones, and within 25% four times in five, though small ones can be far off."}, "notes": ["The gradients are for atoms at rest. Vzz is the tensor's principal value of largest size. A coupling is the size of eQVzz/h, for the isotope's tabulated quadrupole moment Q (Stone, IAEA, INDC(NDS)-0833, 2021).", "Spin–orbit coupling is left out, which can move the gradients at and beside Sb. In our tests it moved some heavy elements' by next to nothing, and Bi's in Bi₂Se₃ by over half."], "caution": "Some of these results are doubtful; see the notes after them.", "structure": {"cell": {"a": 11.634, "b": 4.244, "c": 6.723}, "sites": [["Ca", "4c", 0.0723, 0.25, 0.254], ["Ga", "4c", 0.1296, 0.25, 0.705], ["Sb", "4c", 0.3213, 0.25, 0.4513]], "relaxed_in": "r²SCAN+rVV10", "starting_structure": "a calculated one from the Alexandria database"}, "values": {"sites": {"Ca": {"Vzz_1e21_V_per_m2": 0.79, "asymmetry": 0.8, "isotope": "43Ca", "quadrupole_coupling_size_MHz": 0.781, "highest_NQR_line_MHz": 0.156}, "Ga": {"Vzz_1e21_V_per_m2": -4.56, "asymmetry": 0.42, "isotope": "69Ga", "quadrupole_coupling_size_MHz": 18.9, "highest_NQR_line_MHz": 9.71}, "Sb": {"Vzz_1e21_V_per_m2": -18.8, "asymmetry": 0.29, "Vzz_axis": "at 78° to its shortest bond (to Ga)", "isotope": "121Sb", "quadrupole_coupling_size_MHz": 247, "highest_NQR_line_MHz": 72.8}}}, "ground_state": {"method": "r²SCAN+rVV10", "program": "dft", "energy_above_hull_meV_per_atom": 124, "magnetic_order": "none"}, "notes_on_the_results": {"notes": ["By Löwdin's projections, Sb's p orbital along the axis of Vzz holds 1.42 electrons, and the two across it 1.14 each on average. These counts move charge from anions to cations, so they compare only between sites with like neighbours, and to about 0.03 electron. In our tests such counts followed large changes of a gradient, but not always those of about 10%.", "Where the asymmetry is near 1, Vzz's sign and axis say little.", "The remaining notes are on the crystal's structure and ground state.", "The crystal lies 124 meV per atom above another structure of this formula, one from Alexandria in space group Cmcm.", "In r²SCAN+rVV10, a gap as narrow as this crystal's is often half the real one, or less."]}, "run_times": {"this_property": ["r²SCAN+rVV10 single point with electric field gradients (12 atoms, 120 k-points): 43 s on 4 vCPUs (Intel Xeon).", "r²SCAN+rVV10 single point (12 atoms, 120 k-points): 59 s on 4 vCPUs (Intel Xeon).", "Together these used 6.8 vCPU-minutes."]}}